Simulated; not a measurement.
{"title": "Ga(C₂H₅)₃(g) → Ga(C₂H₅)₂* + C₂H₅*, at an adatom and the nearest rest atom (bare In and bare N) on InN(000-1)-2×2 with In adatoms", "sort": "dissociative adsorption", "process": "epitaxy on InN from the vapour, or its doping, pretreatment or contamination", "equation": "Ga(C₂H₅)₃(g) → Ga(C₂H₅)₂* + C₂H₅*", "surface": "InN(000-1)-2×2 with In adatoms: the face that ends in N, with one adatom over a hollow and one rest atom in each 2×2 unit. It is clean. The site is an adatom and the nearest rest atom (In and N), which are bare. In the equation, * marks a group on the surface.", "molecules": ["triethylgallium"], "series": [{"series": "dissociative adsorption, as the crystal changes (reaction: Ga(C₂H₅)₃(g) → Ga(C₂H₅)₂* + C₂H₅*; face: (000-1)-2×2 with metal adatoms; cover of the other sites: none; site: an adatom and the nearest rest atom)", "what_changes": "the crystal", "here": "InN, at an adatom and the nearest rest atom (bare In and bare N)"}, {"series": "dissociative adsorption, as the reaction changes (crystal: InN; face: (000-1)-2×2 with metal adatoms; cover of the other sites: none; at an adatom and the nearest rest atom (bare In and bare N))", "what_changes": "the reaction", "here": "Ga(C₂H₅)₃(g) → Ga(C₂H₅)₂* + C₂H₅*"}, {"series": "dissociative adsorption, as the face changes (reaction: Ga(C₂H₅)₃(g) → Ga(C₂H₅)₂* + C₂H₅*; crystal: InN; cover of the other sites: none)", "what_changes": "the face", "here": "(000-1)-2×2 with metal adatoms, at an adatom and the nearest rest atom (bare In and bare N)"}], "method": {"slab": "The slab has 8 atomic layers, and was built at the bulk's r²SCAN+rVV10 lattice constants. Its lowest two layers are held, as is the underside's ending of H on three dangling bonds in four and NH₃ on the fourth. The top's reconstruction and cover were chosen, and weren't tested against others. For this record DFT relaxed all but the 45 held atoms of the slab's 120 (In₅₁N₅₁H₁₈), in a periodic cell of 12.25 by 12.25 Å at 120° (1.30 nm²) that is 30 Å high.", "dft": "Plane-wave PAW DFT in our DFT code, with a cutoff of 510 eV (around which the plane waves fade out), a 2×2 mesh of k-points shifted from Γ by 0.5 and 0.5 of a step, Gaussian smearing of 0.02 eV and a dipole correction. Each gas is one molecule in a box, at the same cutoff. Structures were converged on r²SCAN+rVV10's own forces, to 0.03 eV/Å unless a doubt says otherwise, by our optimiser, in which a learned potential only chooses the next point. Each energy is then a single point with a search for lower electronic states, magnetic ones included. The values in HSE06-D3(BJ), rev-vdW-DF2 and RPBE are such single points on r²SCAN+rVV10's structures, and not those methods' own minima or saddles. RPBE has no dispersion term, so can put a state that dispersion binds, as it does a large adsorbed molecule, far too high.", "search": "Paths were searched with the potential PET-MAD (PET-MAD-S 1.6, learned from r²SCAN without spin), with D3(BJ) added. From 2 choices of reacting atoms it relaxed 112 poses with the bonds half made, tried to climb from 16 of them to saddles, and drove the bonds from 10 other starts, and found 9 paths, repeats included. The choices were of these sorts: Ga(C₂H₅)₂ goes to the In adatom and C₂H₅ to the N rest atom; Ga(C₂H₅)₂ goes to the N rest atom and C₂H₅ to the In adatom. 4 of the lowest paths were then tried in DFT. The record gives one that runs downhill from the gas if there is one, and otherwise the lowest, preferring those without side reactions. Each saddle has a negative curvature in DFT, and was followed down on both sides. A lower path, or another reaction altogether, may exist. Any barrier between the gas and the path's start wasn't searched for in DFT.", "zero_point_terms": "They are harmonic, from the vibrations of 15 atoms at and around the reacting bonds, with all the others held. Each is for r²SCAN+rVV10's own states, and needn't suit a method whose value is between others. None is given for a value whose free molecule isn't wholly among those atoms.", "warnings": "The optimiser's points go through the program's interface for dynamics, which can warn of a trajectory's energy whenever the search jumps to an unrelated structure. A real change of electronic state at a given structure shows against its single point, and is then listed as a doubt."}, "known_errors": ["This sort of step missed our check against measurements. Against 3 measured activation energies of hydrides' and HCl's sticking on Si(001) and Ge(001), with zero-point terms added and the lowest of our mechanisms for each, r²SCAN+rVV10 was off by 0.33 eV on average (98% of their mean size), and too low in each. On the same structures the error was 0.26 eV (77%) in HSE06-D3(BJ), 0.21 eV (62%) in rev-vdW-DF2, 0.19 eV (57%) in RPBE. An apparent activation energy of sticking is only a rough measure of the saddle's energy from the gas.", "In 94 random steps of this kind, a second search with two to four times the tries found a path more than 0.1 eV lower, or one with no barrier, in 6, where barriers averaged 1.0 eV. Six slower ones hadn't ended, and neither search can find a mechanism that wasn't among its routes.", "On our structures, mostly of non-metals, VASP's single points repeated 133 of r²SCAN+rVV10's barriers to 0.008 eV on average (1% of their mean size), and 159 reaction energies to 0.012 eV (1%). A finer k-mesh moved such values by under 0.01 eV on average (under 1%), and by 0.17 eV at most.", "Energies are electronic ones, extrapolated to no smearing, with no zero-point, thermal or entropy terms and no spin–orbit coupling. They hold for this slab and coverage, and the slab's size wasn't varied for this case."], "doubts": ["Some of these results are doubtful; see the notes after them."], "reacting_bonds": {"site_and_mechanism": "Ga(C₂H₅)₂ goes to the N rest atom and C₂H₅ to the In adatom", "bonds_to_form": ["Ga121–N3", "C122–In119"], "bonds_to_break": ["Ga121–C122"]}, "outcome": "One saddle was found on the path.", "values": [{"quantity": "barrier", "definition": "The energy of the saddle less that of the path's start.", "eV": {"r²SCAN+rVV10": 0.04, "HSE06-D3(BJ)": 0.03, "rev-vdW-DF2": 0.03, "RPBE": 0.05}, "agreement": "The slab's 3 methods with dispersion span 0.01 eV.", "zero_point_term_to_add_eV": {"r²SCAN+rVV10": -0.02}}, {"quantity": "saddle's energy from the gas", "definition": "The energy of the saddle less that of the reactants apart. It's negative where the saddle lies below the gas's level.", "eV": {"r²SCAN+rVV10": -2.51, "HSE06-D3(BJ)": -2.77, "rev-vdW-DF2": -1.97, "RPBE": -0.52}, "agreement": "The slab's 3 methods with dispersion agree on the sign, and span 0.80 eV, or 32% of r²SCAN+rVV10's value. RPBE, without dispersion, has the same sign as r²SCAN+rVV10."}, {"quantity": "reverse barrier", "definition": "The energy of the saddle less that of the path's end.", "eV": {"r²SCAN+rVV10": 0.94, "HSE06-D3(BJ)": 1.08, "rev-vdW-DF2": 1.02, "RPBE": 1.31}, "agreement": "The slab's 3 methods with dispersion span 0.14 eV, or 15% of r²SCAN+rVV10's value.", "zero_point_term_to_add_eV": {"r²SCAN+rVV10": -0.05}}, {"quantity": "adsorption energy", "definition": "The energy of the path's start less that of the reactants apart. It's negative where the gas binds, before it reacts. Only places near the reacting sites were searched.", "eV": {"r²SCAN+rVV10": -2.55, "HSE06-D3(BJ)": -2.8, "rev-vdW-DF2": -2.0, "RPBE": -0.57}, "agreement": "The slab's 3 methods with dispersion agree on the sign, and span 0.80 eV, or 31% of r²SCAN+rVV10's value. RPBE, without dispersion, has the same sign as r²SCAN+rVV10."}, {"quantity": "reaction energy", "definition": "The energy of the path's end less that of the reactants apart. It's negative where the step releases energy. The product is the minimum in which this path ends, and may not be the lowest.", "eV": {"r²SCAN+rVV10": -3.46, "HSE06-D3(BJ)": -3.85, "rev-vdW-DF2": -2.99, "RPBE": -1.84}, "agreement": "The slab's 3 methods with dispersion agree on the sign, and span 0.86 eV, or 25% of r²SCAN+rVV10's value. RPBE, without dispersion, has the same sign as r²SCAN+rVV10."}], "rate_constants": {"about": "log₁₀ of rates in s⁻¹ over one saddle at one site, by harmonic transition-state theory. Each takes its method's energies, and r²SCAN+rVV10's quantum vibrations of the atoms that the zero-point terms cover, with those under 50 cm⁻¹ raised to that. The spread is that of the methods with dispersion. It isn't the whole error, since tunnelling, other paths, anharmonic motion and the other atoms' entropy are left out. None is given where a barrier is too low for the theory, or from a molecule that the method binds by under 3kT. They haven't been checked against measurements, and aren't rates of growth or etching.", "tables": [{"of": "Backwards from the path's end over the saddle.", "rates": [{"celsius": 400, "log10_per_second": {"r²SCAN+rVV10": 6.1, "HSE06-D3(BJ)": 5.1, "rev-vdW-DF2": 5.5, "RPBE": 3.3}, "spread_in_decades": 1.0}, {"celsius": 550, "log10_per_second": {"r²SCAN+rVV10": 7.3, "HSE06-D3(BJ)": 6.5, "rev-vdW-DF2": 6.9, "RPBE": 5.1}, "spread_in_decades": 0.8}, {"celsius": 700, "log10_per_second": {"r²SCAN+rVV10": 8.2, "HSE06-D3(BJ)": 7.5, "rev-vdW-DF2": 7.8, "RPBE": 6.3}, "spread_in_decades": 0.7}]}]}, "notes": ["In the potential, 1 of the 9 paths that were found reached the product with no saddle."], "states": {"about": "All of these are r²SCAN+rVV10's, unless a key names another method. An atom's number is its place in the cell, and a bonded neighbour is any atom within about 1.3 times the sum of the covalent radii, which at a saddle can be a mere contact. Energies count from the surface before the step, with any arriving gas far away. An imaginary wavenumber is from DFT's curvature along a direction that the optimiser's model gave, so its size is a lower limit. Stiff vibrations are the harmonic ones above 1300 cm⁻¹, of the atoms around the reacting bonds alone. A slab's gap and edges are those of the whole thin slab at its k-points, surface states and underside included, so they aren't the material's own. Those points omit Γ, so they can overstate even the slab's gap, and serve only to compare states. Where a molecule has no bound empty level, its LUMO is a state of its box. The dipole is the whole cell's, and is positive where its positive end is on top.", "in_order": [{"state": "the surface before the step", "is": "a minimum", "bonded_neighbours_Å": {"N3": "In15 2.07, In17 2.07, In13 2.07", "In119": "N10 2.21, N6 2.21, N7 2.21"}, "bader_charges_e": {"N3": -1.46, "In119": 1.24}, "gap_eV": {"r²SCAN+rVV10": 0.55, "HSE06-D3(BJ)": 0.95}, "band_edges_from_the_vacuum_eV": {"r²SCAN+rVV10": {"highest_filled": -4.68, "lowest_empty": -4.13}, "HSE06-D3(BJ)": {"highest_filled": -4.74, "lowest_empty": -3.79}}, "dipole_e_Å": -0.01}, {"state": "the arriving gas", "is": "a molecule of GaC₆H₁₅", "lengths_Å": {"Ga121–C122": 1.97}, "stiff_vibrations_per_cm": [1448, 3007, 3053], "bonded_neighbours_Å": {"Ga121": "C129 1.97, C122 1.97, C136 1.97", "C122": "H127 1.09, H128 1.10, C123 1.53, Ga121 1.97"}, "bader_charges_e": {"Ga121": 1.27, "C122": -0.36}, "homo_lumo_gap_eV": {"r²SCAN+rVV10": 4.66, "HSE06-D3(BJ)": 5.38}}, {"state": "the path's start", "is": "a minimum", "energy_eV": -2.55, "lengths_Å": {"Ga121–N3": 1.97, "C122–In119": 2.79, "Ga121–C122": 2.06}, "stiff_vibrations_per_cm": [1476, 2937, 3022], "bonded_neighbours_Å": {"N3": "Ga121 1.97, In15 2.16, In13 2.16, In17 2.16", "In119": "N10 2.20, N7 2.23, N6 2.24", "Ga121": "N3 1.97, C136 2.06, C129 2.06, C122 2.06", "C122": "H127 1.10, H128 1.10, C123 1.52, Ga121 2.06"}, "bader_charges_e": {"N3": -1.55, "In119": 1.34, "Ga121": 1.39, "C122": -0.38, "sum over the atoms from the gas": 0.14}, "gap_eV": {"r²SCAN+rVV10": 0.67, "HSE06-D3(BJ)": 1.16}, "dipole_e_Å": 0.2}, {"state": "the saddle", "is": "a saddle", "energy_eV": -2.51, "lengths_Å": {"Ga121–N3": 1.95, "C122–In119": 2.52, "Ga121–C122": 2.19}, "angles_deg": {"C122–Ga121–N3": 109, "Ga121–C122–In119": 123}, "imaginary_wavenumber_per_cm": 226, "stiff_vibrations_per_cm": [1445, 3001, 3133], "bonded_neighbours_Å": {"N3": "Ga121 1.95, In15 2.16, In13 2.16, In17 2.17", "In119": "N10 2.21, N7 2.26, N6 2.27, C122 2.52", "Ga121": "N3 1.95, C136 2.04, C129 2.04, C122 2.19", "C122": "H128 1.09, H127 1.09, C123 1.52, Ga121 2.19, In119 2.52"}, "bader_charges_e": {"N3": -1.55, "In119": 1.35, "Ga121": 1.39, "C122": -0.47, "sum over the atoms from the gas": 0.21}, "gap_eV": {"r²SCAN+rVV10": 0.65, "HSE06-D3(BJ)": 1.14}, "dipole_e_Å": 0.27}, {"state": "the path's end", "is": "a minimum", "energy_eV": -3.46, "lengths_Å": {"Ga121–N3": 1.87, "C122–In119": 2.17, "Ga121–C122": 4.68}, "stiff_vibrations_per_cm": [1448, 3040, 3093], "bonded_neighbours_Å": {"N3": "Ga121 1.87, In13 2.15, In15 2.16, In17 2.19", "In119": "C122 2.17, N10 2.28, N7 2.29, N6 2.33", "Ga121": "N3 1.87, C129 1.98, C136 1.99", "C122": "H128 1.09, H127 1.09, C123 1.53, In119 2.17"}, "bader_charges_e": {"N3": -1.57, "In119": 1.38, "Ga121": 1.36, "C122": -0.28, "sum over the atoms from the gas": 0.24}, "gap_eV": {"r²SCAN+rVV10": 0.54, "HSE06-D3(BJ)": 1.02}, "dipole_e_Å": 0.1}]}, "structures": {"about": "Positions in Å of the reacting groups and the atoms that hold them, with the vacuum along +z. The slab is periodic in its plane, so two bonded atoms may be printed a cell apart. The minima and saddles are r²SCAN+rVV10's.", "the path's start": "N3 1.02 1.77 17.87; N6 4.01 3.67 17.74; N7 1.17 5.29 17.78; N10 4.00 6.93 17.77; In13 1.99 0.08 16.92; In15 -0.92 1.77 16.92; In17 1.99 3.45 16.92; In119 3.07 5.31 18.94; Ga121 1.02 1.77 19.84; C122 2.17 3.29 20.63; C123 2.61 3.16 22.08; H124 3.19 4.01 22.44; H125 1.75 3.05 22.75; H126 3.23 2.27 22.20; H127 3.03 3.23 19.95; H128 1.53 4.17 20.45; C129 -0.87 2.00 20.63; C130 -0.97 2.45 22.08; H131 -2.01 2.55 22.43; H132 -0.47 1.76 22.75; H133 -0.51 3.43 22.20; H134 -1.25 2.78 19.95; H135 -1.32 1.01 20.45; C136 1.76 0.02 20.63; C137 1.43 -0.30 22.08; H138 1.86 -1.24 22.43; H139 1.78 0.49 22.75; H140 0.35 -0.38 22.21; H141 1.28 -0.70 19.95; H142 2.85 0.12 20.44", "the saddle": "N3 1.03 1.79 17.86; N6 4.01 3.66 17.73; N7 1.17 5.29 17.77; N10 3.99 6.92 17.80; In13 1.99 0.09 16.93; In15 -0.92 1.77 16.92; In17 2.00 3.48 16.90; In119 3.07 5.30 18.99; Ga121 1.02 1.80 19.81; C122 2.21 3.49 20.53; C123 2.69 3.39 21.96; H124 3.19 4.29 22.33; H125 1.86 3.18 22.65; H126 3.40 2.57 22.06; H127 2.92 3.19 19.76; H128 1.38 4.16 20.29; C129 -0.81 2.14 20.65; C130 -0.86 2.66 22.08; H131 -1.88 2.79 22.45; H132 -0.36 1.99 22.78; H133 -0.37 3.63 22.15; H134 -1.24 2.88 19.96; H135 -1.30 1.16 20.55; C136 1.86 0.15 20.67; C137 1.57 -0.09 22.15; H138 2.02 -1.01 22.52; H139 1.94 0.73 22.77; H140 0.49 -0.16 22.32; H141 1.38 -0.63 20.06; H142 2.94 0.23 20.46", "the path's end": "N3 1.02 1.78 17.72; N6 3.98 3.65 17.82; N7 1.19 5.29 17.84; N10 3.99 6.93 17.78; In13 2.01 0.06 16.88; In15 -0.96 1.78 16.88; In17 2.04 3.54 16.90; In119 3.07 5.35 19.13; Ga121 1.01 1.86 19.60; C122 3.65 5.36 21.22; C123 5.11 5.80 21.31; H124 5.25 6.81 20.92; H125 5.47 5.79 22.34; H126 5.76 5.15 20.72; H127 3.50 4.35 21.61; H128 2.98 6.03 21.78; C129 -0.27 2.97 20.61; C130 0.30 3.96 21.62; H131 -0.49 4.45 22.19; H132 0.98 3.49 22.33; H133 0.86 4.75 21.11; H134 -0.91 3.49 19.89; H135 -0.91 2.23 21.12; C136 2.18 0.63 20.65; C137 2.24 0.90 22.15; H138 2.79 0.11 22.68; H139 2.76 1.84 22.36; H140 1.25 0.97 22.60; H141 1.70 -0.35 20.46; H142 3.17 0.63 20.19"}, "notes_on_the_results": {"doubts": ["Another proposed path, which might be lower, came to nothing in DFT. It reacted in another way first.", "One of the potential's lowest adsorbed complexes reacted as DFT relaxed it, by this step or another, so there may be a way with no barrier, or a deeper well before the saddle."]}, "run_times": ["relaxations with the learned potential PET-MAD and D3(BJ) (120 atoms): 22 s on 8 vCPUs (Intel Xeon).", "search for the step's paths with the learned potential PET-MAD and D3(BJ) (142 atoms): 3,042 s on 16 vCPUs (Intel Xeon).", "r²SCAN+rVV10 relaxation in our DFT code, with the learned potential PET-MAD choosing the steps, 4 runs (120 to 142 atoms): 59 to 1,061 s each on 16 vCPUs (AMD EPYC, Intel Xeon).", "r²SCAN+rVV10 single point in our DFT code, with a search for lower electronic states, 7 runs (120 to 142 atoms): 212 to 922 s each on 16 vCPUs (AMD EPYC, Intel Xeon).", "r²SCAN+rVV10 relaxation of a molecule in our DFT code, with the learned potential PET-MAD choosing the steps (22 atoms): 70 s on 8 vCPUs (AMD EPYC).", "r²SCAN+rVV10 single point of a molecule in our DFT code, with a search for lower electronic states (22 atoms): 33 s on 8 vCPUs (AMD EPYC).", "r²SCAN+rVV10 search for saddles and their ends in our DFT code, with the learned potential PET-MAD choosing the steps (142 atoms): 5,999 s on 16 vCPUs (Intel Xeon).", "rev-vdW-DF2 single point of a molecule in our DFT code, with a search for lower electronic states (22 atoms): 21 s on 8 vCPUs (AMD EPYC).", "RPBE single point of a molecule in our DFT code, with a search for lower electronic states (22 atoms): 14 s on 8 vCPUs (AMD EPYC).", "HSE06-D3(BJ) single point of a molecule in our DFT code, with a search for lower electronic states (22 atoms): 16 s on one H200.", "rev-vdW-DF2 single point in our DFT code, with a search for lower electronic states (120 atoms): 147 s on 16 vCPUs (AMD EPYC).", "RPBE single point in our DFT code, with a search for lower electronic states (120 atoms): 125 s on 16 vCPUs (AMD EPYC).", "HSE06-D3(BJ) single point in our DFT code, with a search for lower electronic states (120 atoms): 27 s on one H200.", "rev-vdW-DF2 single points on 3 structures in our DFT code, with a search for lower electronic states (142 atoms): 692 s on 16 vCPUs (Intel Xeon).", "RPBE single points on 3 structures in our DFT code, with a search for lower electronic states (142 atoms): 1,638 s on 16 vCPUs (Intel Xeon).", "HSE06-D3(BJ) single points on 3 structures in our DFT code, with a search for lower electronic states (142 atoms): 85 s on one H100.", "r²SCAN+rVV10 force constants by finite differences in our DFT code, 4 runs (120 to 142 atoms): 658 to 3,503 s each on 16 vCPUs (AMD EPYC, AMD EPYC 9755, Intel Xeon).", "r²SCAN+rVV10 force constants by finite differences in our DFT code (22 atoms): 236 s on 8 vCPUs (AMD EPYC)."]}